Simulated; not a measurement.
{"formula": "Co4Nb2O9", "space_group": "P-3c1", "property": "the electronic and static permittivities, Born charges and optical vibrations at Γ", "method": {"name": "the dielectric response, starting from the crystal as relaxed in revPBE", "program": "our DFT code", "as_run": ["Our DFT code calculated the response to a field and the vibrations at Γ by perturbation theory in revPBE, for the relaxed crystal, in its magnetic order and averaged over that order's domains."], "in_general": "Perturbation theory gives the electronic permittivity and, except in most magnets, the Born charges. Where it can't take the ground state's functional, another stands in. Harmonic vibrations give the ions' part. Against measurements, r²SCAN's electronic permittivity was typically 5% off (HSE06's 2%), at worst 31% high or 66% low, and the top frequency 3%. Across 120 crystals, r²SCAN's static permittivity was typically 4% off below 20, and 21% above. Our DFT code gives the electrons' response and force constants. A repeat uses VASP. Our own scripts take slopes where runs give only forces or Berry phases, impose symmetry and sum rules, find the modes, and apply Gonze and Lee's formulas.", "caveats": ["In our tests r²SCAN's ε∞ was 7% above measurement in GaAs, but 29% in Cu₂O, whose band edge has d states.", "The ground state's runs didn't search the filling of the open d or f shell, so a state of lower energy, perhaps with a gap, may have been missed."]}, "notes": ["Our DFT code calculated the response to a field and the vibrations at Γ by perturbation theory in revPBE, for the relaxed crystal, in its magnetic order and averaged over that order's domains."], "caution": "Some of these results are doubtful; see the notes after them.", "structure": {"cell": {"a": 5.178, "c": 14.398}, "sites": [["Co", "4d", "1/3", "2/3", 0.0087], ["Co", "4d", "1/3", "2/3", 0.3088], ["Nb", "4c", 0, 0, 0.143], ["O", "6f", 0.2939, 0, 0.25], ["O", "12g", 0.0143, 0.3386, 0.9162]], "relaxed_in": "revPBE", "starting_structure": "a measured one from the Crystallography Open Database"}, "values": {"electronic_permittivity": null, "static_permittivity": null, "refractive_index": null, "birefringence": null, "lowest_optical_vibration_at_Γ_in_cm⁻¹": null, "highest_vibration_at_Γ_without_the_longitudinal_shift_in_cm⁻¹": null, "highest_vibration_at_Γ_with_the_longitudinal_shift_in_cm⁻¹": null}, "notes_on_the_results": {"notes": ["This tool's values are printed only as calculated, and are too unsure to count as results. In revPBE the gap is only 0.09 eV, under our limit of 0.1 eV, below which the response to a field may not be converged.", "Electronic permittivity ε∞, with the ions held: 17.29 in the plane of a and b and 18.92 along c, with a mean of 17.83. Well below the gap and above the vibrations, the mean gives a refractive index of 4.223, and the birefringence is 0.191, with the higher index for a field along c. In revPBE, whose gaps are usually too narrow, the least direct gap is only 0.11 eV, so the index and the figures that follow from it may be too large. In our tests r²SCAN's ε∞ was 7% above measurement in GaAs, but 29% in Cu₂O, whose band edge has d states.", "Born charges in e, as means over directions: Co1 +2.36 (principal values +1.91, +2.58 and +2.58), Co2 +2.46 (principal values +2.12, +2.12 and +3.15), Nb +6.55, O1 −2.88 (principal values −3.84, −3.22 and −1.57), O2 −2.35 (principal values −4.03, −1.76 and −1.26).", "Static permittivity, with the ions free and the cell held: 33.2 in the plane of a and b and 39.9 along c, with a mean of 35.4. Of the 17.6 that the ions add to the mean, 4.05 comes from the vibration at 250 cm⁻¹ (kinetic energy 73% O and 25% Nb), 3.15 from that at 222 cm⁻¹ (89% O) and 1.63 from that at 323 cm⁻¹ (89% O). The lowest vibration that adds 0.1 or more is at 39 cm⁻¹ (44% Nb, 36% Co and 20% O), and adds 0.95. The polar vibrations' mean frequency, weighted by what each adds and taken over inverse squares, is 139 cm⁻¹.", "Optical vibrations at Γ, without the longitudinal shift, run from 39 to 688 cm⁻¹, and number 87. The lowest one's kinetic energy is 44% Nb, 36% Co and 20% O, and the highest one's 96% O. With the field that a long polar wave brings, the polar vibrations reach 657 cm⁻¹ at most, so the highest frequency is still the 688 of one that isn't polar."], "on_the_method": {"caveats": ["This tool's values are printed only as calculated, and are too unsure to count as results.", "In revPBE, whose gaps are usually too narrow, the least direct gap is only 0.11 eV, so the index and the figures that follow from it may be too large."]}}, "run_times": {"this_calculation": ["Our DFT code, revPBE DFPT Γ-point phonons, permittivity and Born charges with their ground state (60 atoms, 60 k-points, 240-point k-mesh for the field's response in a reduced basis, spin-polarised): 7.8 h on 32 vCPUs (AMD EPYC)."]}}